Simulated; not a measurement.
{"formula": "Ti6Nb5Pd", "space_group": "Immm", "property": "relaxed structure and formation energy", "method": {"name": "r²SCAN", "program": "our DFT code", "known_error": "On alloys and other crystals with few anions or none in our tests, it missed measured formation enthalpies by 0.05 eV per atom and volumes by 1.5% on average. Its competing phases and elements may have used any of our builds. Put on one zero, their energies agreed within 0.13 meV per atom in nine of ten, but about one magnetic run in fifty ended in another state."}, "notes": ["A learned potential took the relaxation's first steps, and DFT finished it. No distortion of lower symmetry was looked for, except any that an order of spins or orbitals brings, so the crystal may be unstable against one.", "The hull is built from a list of measured and predicted phases of these elements, in the same method. Most of those were relaxed by a learned potential and then loosely by DFT, which in a few left the potential's cell as it was.", "In our tests the cohesive energies of 22 transition metals missed by 0.4 eV per atom on average, and a compound carries its elements' errors in proportion.", "The states at the Fermi level are averaged over about 0.1 eV.", "A label such as Ti1 counts that element's sites, in the structure's order.", "The formation energy is relative to ω-Ti (lower in r²SCAN than its usual form), bcc Nb and fcc Pd (ferromagnetic in r²SCAN, unlike the real metal; the moments lower that metal by about 10 meV per Pd atom).", "Our list of phases has no other structure of this formula, so none was compared."], "caution": "Some of these results are doubtful; see the notes after them.", "structure": {"cell": {"a": 4.574, "b": 6.593, "c": 13.553}, "sites": [["Ti", "4g", 0, 0.261, 0], ["Ti", "8l", 0, 0.2447, 0.3357], ["Nb", "2b", 0, 0.5, 0.5], ["Nb", "4i", 0, 0, 0.1608], ["Nb", "4j", 0.5, 0, 0.3258], ["Pd", "2c", 0.5, 0.5, 0]], "relaxed_in": "r²SCAN", "before_relaxation": {"source": "a calculated one from the Alexandria database", "space_group": "Immm", "cell": {"a": 4.598, "b": 6.535, "c": 13.676}, "sites": [["Ti", "4g", 0, 0.2558, 0], ["Ti", "8l", 0, 0.2479, 0.3364], ["Nb", "2b", 0, 0.5, 0.5], ["Nb", "4i", 0, 0, 0.1632], ["Nb", "4j", 0.5, 0, 0.3264], ["Pd", "2c", 0.5, 0.5, 0]]}}, "values": {"formation_energy_eV_per_atom": -0.041, "energy_above_hull_meV_per_atom": 73, "cohesive_energy_eV_per_atom": 5.4, "band_gap_eV": 0.0, "states_at_fermi_level_per_eV_per_atom": 1.41, "unenhanced_sommerfeld_coefficient_mJ_per_K2_per_mol_of_atoms": 3.32, "density_g_per_cm3": 6.97, "volume_Å3_per_atom": 17.03, "magnetic_order": "antiferromagnetic", "kind_of_order_is_decided_in_this_method": false, "net_moment_μB_per_formula_unit": 0.0, "dimensions_of_bonding": 3, "is_polar": false, "nearest_neighbours_Å": {"Ti–Pd": 2.75, "Ti–Nb": 2.76}, "neighbours": {"Ti1": "6 Nb (2 at 2.78, 2 at 2.84 and 2 at 2.86 Å), 2 Pd at 2.78 Å and 6 Ti (1 at 3.15, 4 at 3.19 and 1 at 3.44 Å)", "Ti2": "1 Pd at 2.75 Å, 7 Nb at 2.76 to 2.87 Å and 6 Ti at 3.19 to 3.37 Å", "Nb1": "8 Ti (4 at 2.79 and 4 at 2.86 Å), 4 Nb at 3.16 Å and 2 Pd at 3.30 Å", "Nb2": "8 Ti (2 at 2.78, 4 at 2.84 and 2 at 2.87 Å) and 6 Nb (2 at 3.16, 2 at 3.20 and 2 at 3.30 Å)", "Nb3": "8 Ti (2 at 2.76, 4 at 2.80 and 2 at 2.84 Å), 4 Nb (2 at 3.20 and 2 at 3.30 Å) and 2 Pd at 3.29 Å", "Pd": "8 Ti (4 at 2.75 and 4 at 2.78 Å) and 6 Nb (4 at 3.29 and 2 at 3.30 Å)"}, "lowest_mixture_of_other_formulas": [{"formula": "Nb", "share_of_atoms": 0.417}, {"formula": "Ti3Pd", "space_group": "Pm-3n", "share_of_atoms": 0.333, "formation_energy_eV_per_atom": -0.342, "structure_is_from": "the Materials Project"}, {"formula": "Ti", "share_of_atoms": 0.25}], "energy_above_that_mixture_meV_per_atom": 73}, "repeats": [{"of": "relaxation and ground state", "report": ["VASP relaxed Ti₆Nb₅Pd again in r²SCAN, from our DFT code's structure but with its own starting spins, with VASP's own PAW files and energies of the elements. Our DFT code's values are in brackets.", "It has space group Immm, with a = 4.578 Å (4.574 Å), b = 6.579 Å (6.593 Å), c = 13.590 Å (13.553 Å), and no atom shifted by more than 0.013 Å within the cell.", "Formation energy: −0.043 eV per atom (−0.041).", "Volume: 17.06 Å³ per atom (17.03).", "Gap: 0.00 eV (0.00).", "Net moment: 0.00 μB per formula unit (0.00).", "Largest site moment: 0.44 μB (0.40).", "Magnetism: undecided, since the lowest states are too close to rank with confidence. The results here are for one of them, which is antiferromagnetic, with no net moment. Spins are opposed in all of the Ti1–Ti1 pairs at 3.17 Å and in all of the Ti1–Ti2 pairs at 3.20 Å. The spins form alternating (110) layers, 1.9 Å apart. The moments within atomic spheres, whose radii are about 0.4 of each atom's shortest bond and so grow with it, are Ti1 ±0.34, Ti2 ±0.44 μB. DFT often gives a metal weak moments that the real one lacks, so these may not be real.", "This is the lowest state found from 14 collinear starts. On the structure relaxed from parallel spins, rougher runs with fewer k-points give the states these energies in meV per Ti, by the share of Ti1–Ti1 pairs that are opposed: this order (all at 3.08 Å), −1.7; no moments, 0. With each relaxed and with the full k-points, this state lies 2.1 meV per Ti below the state without moments."], "run_times": {"this_calculation": ["The learned potential PET-OMat, finite-difference Hessian to precondition DFT's relaxation, 4 runs (12 atoms): 10 to 12 s each on 4 vCPUs (AMD EPYC), summing to 44 s."]}}], "notes_on_the_results": {"notes": ["The magnetic order is undecided, since the lowest states are too close to rank with confidence. DFT often gives a metal weak moments that the real one lacks, so this one's may not be real."]}, "run_times": {"relaxation_and_ground_state": ["The learned potential PET-MAD, first guess at the structure, which DFT may not use (12 atoms): 15 s on 4 vCPUs (AMD EPYC).", "Our DFT code, r²SCAN single point, 4 runs (12 atoms): from 16 s (240 k-points, light settings) to 29 s (432 k-points) on 4 vCPUs (AMD EPYC), summing to 89 s.", "Our DFT code, r²SCAN single point, 13 runs (spin-polarised): from 13 s (12 atoms, 240 k-points, light settings) to 31 s (12 atoms, 432 k-points) on 16 vCPUs (AMD EPYC), summing to 4.0 min.", "Our DFT code, r²SCAN relaxation, 5 runs (12 atoms): from 18 s (432 k-points, 5 steps) to 97 s (432 k-points, spin-polarised, 8 steps) on 16 vCPUs (AMD EPYC), summing to 3.3 min.", "Our DFT code, r²SCAN single point with band energies (12 atoms, 432 k-points, bands at 171 k-points, spin-polarised): 62 s on 16 vCPUs (AMD EPYC).", "Together these used 2.3 vCPU-hours."]}}